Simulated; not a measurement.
{"material": "amorphous SiO₂/largely crystalline HfO₂ with an oxide layer of 75% Sn and 25% Ti", "family": "dipole layers between amorphous silica and largely crystalline hafnia", "design": {"dopant": "Ti", "codopant": "Sn", "share": 75}, "added_cations_1e14_per_cm2": {"Sn": 5.44, "Ti": 1.81}, "method": "Learned potentials made this structure. NEP89 quenched the two films, and PET-MAD relaxed them, and then, with every mass set to 25 u, melted the middle of the stack at 5000 K, held it at 3200 K for 4.5 ps, cooled it to 1400 K in 9 ps and then to 100 K, and relaxed it. r²SCAN at 500 eV (PAW, Γ point, dipole correction) then relaxed it for up to 12 steps, towards 0.12 eV/Å. Atoms tagged 0 stayed where the potentials put them, and those tagged 2 moved as one body. The undoped stacks' and crystalline oxides' values were calculated beforehand in the DFT code, with the same PAW files. A threshold shift is the vacuum step of a blank, which is the same stack with a layer of HfO₂, less this stack's.", "check_against_measurements": "This method missed its check: for six elements, differences between mean shifts were 0.32 V off, where 0.25 was allowed and predicting no change gives 0.44. That supports a large change's direction, and not its size. The other quantities are unchecked. No measured shift was compared for Sn. Measured with Ti alone, in other stacks: about +0.25 V for 1 nm of its oxide (Maeng et al., Applied Physics Letters 96, 082905, 2010).", "limits": "There is no silicon channel, gate metal or fixed charge, and the layer was put at the interface by hand. The potentials have no explicit long-range electrostatics. PET-MAD's energies favour large dipoles more than r²SCAN's do, so it probably exaggerates differences between layers. The slab's free faces can set its gap. The melt's height is fixed by an assumed volume for each oxide, which the added thickness mostly repeats.", "note": "This is one small glass. Its step scatters from glass to glass by 0.6 to 1.2 V, depending on the layer, so only the mean of many is a prediction. A state's shares are as the DFT code divides it among the atoms, and another division would give other shares.", "zero_of_the_shifts": "The blank only adds HfO₂ to HfO₂, which should shift nothing, yet its vacuum step lies 0.26 ± 0.05 V from that of the stack with no layer, for an unknown cause. So the zero of these shifts is unsure by about that much, and those from the blank were mostly more negative than the measured ones. This layer's mean shift is negative from the blank and positive from the stack with no layer, so the calculation doesn't show which way it moves a threshold.", "threshold_shift_of_all_cells_V": {"mean": -0.177, "standard_error": 0.064, "cells": 120, "mean_from_the_stack_with_no_layer": 0.059}, "r2SCAN": {"vacuum_step_hafnia_less_silica_eV": -0.774, "slab_gap_eV": 1.798, "highest_filled_state_shares": {"O": 0.94, "Si": 0.0, "Hf": 0.05, "Sn": 0.01, "Ti": 0.0}, "lowest_empty_state_shares": {"O": 0.53, "Si": 0.03, "Hf": 0.01, "Sn": 0.4, "Ti": 0.02}, "threshold_shift_V": -0.844, "largest_force_left_eV_per_angstrom": 0.081, "dopants": {"Sn": {"effective_coordination_number": 4.83, "oxygen_bond_angstrom": 2.023, "share_of_its_oxygens_on_Si": 0.5, "share_of_its_oxygens_on_Hf": 0.46}, "Ti": {"effective_coordination_number": 4.99, "oxygen_bond_angstrom": 1.928, "share_of_its_oxygens_on_Si": 0.42, "share_of_its_oxygens_on_Hf": 0.5}}, "Si_O_Si_bridges": 40, "oxygens_on_one_Si": 16, "O_O_bonds": 0}, "structure_from_the_learned_potentials": {"cell_angstrom": [10.5, 10.5, 30.0], "elements": "O O O O O O Si Si O Si Si O Si Si O O O Si O O O O O Si O Si O O O O O O Si O O Si Si Si O Si O O O O Si O O O Si O O Si Si Si O Si O O O Si O Si O O O Si O O O Si O O O Hf O Hf O O Hf O O O O O Hf Hf O O O O O O Hf O Hf O O O O Hf O O O O O O Hf Hf Hf Hf O O Hf O O O Hf Hf O O O Hf O O O Hf Hf Hf O Hf O O O Hf Hf O O Hf O O O O O Hf Sn Ti O Sn O O Sn O O O O O O O O O O O Ti O Sn Sn Sn O", "tags": "010010110101110000001111100001100101110110010101000011100010001111111111211221122212122212112112111122211112121122222122212122222121121112112111111111111111111111111111", "positions_angstrom": [[6.141, 8.973, 7.753], [10.18, 5.249, 11.359], [9.391, 1.949, 9.513], [10.166, 5.298, 6.707], [0.849, 7.549, 10.243], [6.963, 2.756, 8.865], [8.352, 3.216, 9.637], [8.195, 0.433, 13.048], [1.742, 6.793, 5.935], [4.541, 8.666, 10.883], [8.683, 5.002, 7.313], [8.728, 0.259, 11.551], [9.316, 4.229, 12.269], [2.071, 6.301, 14.002], [5.403, 3.307, 6.908], [3.148, 7.397, 8.112], [1.824, 9.548, 8.436], [3.17, 6.574, 6.707], [3.683, 3.306, 8.885], [4.172, 9.455, 9.502], [3.612, 9.241, 12.04], [10.172, 3.118, 13.165], [6.115, 8.647, 11.422], [3.155, 3.911, 10.348], [4.288, 7.089, 10.535], [0.199, 6.823, 6.457], [8.494, 9.266, 7.029], [4.538, 7.1, 5.979], [6.724, 8.22, 5.458], [4.49, 4.559, 11.065], [1.152, 6.377, 15.272], [7.877, 6.436, 7.092], [0.592, 8.653, 9.023], [2.023, 5.087, 10.22], [10.077, 9.801, 9.506], [9.021, 0.407, 9.979], [0.287, 10.407, 14.868], [8.0, 6.156, 14.441], [7.638, 0.006, 9.267], [6.602, 7.281, 12.17], [7.609, 9.197, 16.124], [3.407, 5.007, 6.959], [8.854, 4.558, 8.886], [8.799, 6.572, 15.756], [5.357, 8.448, 6.396], [8.562, 4.936, 13.52], [4.016, 9.436, 6.738], [7.593, 1.925, 13.203], [8.147, 7.855, 6.247], [7.968, 3.675, 6.628], [6.979, 1.038, 6.92], [7.304, 10.127, 7.741], [10.134, 2.919, 14.797], [5.252, 5.808, 10.337], [7.795, 7.321, 13.274], [4.506, 4.257, 7.874], [0.11, 7.644, 7.859], [5.345, 5.358, 8.788], [2.988, 4.84, 13.933], [3.329, 9.028, 8.186], [9.567, 7.525, 5.479], [6.842, 2.643, 7.256], [8.274, 3.556, 11.218], [7.011, 9.953, 13.594], [2.696, 2.798, 11.445], [6.578, 9.903, 15.157], [0.478, 3.936, 15.638], [1.496, 9.705, 14.102], [6.719, 6.156, 10.969], [1.022, 6.125, 11.026], [9.453, 0.069, 13.996], [0.641, 1.558, 15.092], [10.345, 3.664, 24.54], [1.314, 6.844, 20.47], [10.434, 5.262, 20.869], [10.343, 10.355, 23.015], [5.094, 9.236, 22.728], [6.864, 5.166, 20.861], [3.046, 4.043, 19.267], [5.093, 6.514, 22.529], [5.094, 3.985, 22.719], [6.842, 3.665, 24.538], [3.828, 1.002, 13.72], [8.593, 9.24, 22.722], [5.159, 9.543, 20.146], [6.843, 5.103, 23.009], [10.346, 6.471, 24.48], [10.341, 1.221, 24.492], [8.854, 2.765, 19.834], [1.592, 9.235, 22.723], [4.395, 2.54, 18.936], [3.468, 10.355, 20.876], [1.593, 7.762, 24.112], [10.471, 7.419, 17.623], [0.743, 5.44, 17.061], [8.594, 3.99, 22.726], [10.259, 0.238, 20.774], [2.85, 8.622, 16.706], [7.465, 1.482, 18.161], [5.236, 6.282, 20.404], [5.101, 1.264, 22.531], [8.593, 6.517, 22.526], [3.34, 8.911, 24.542], [6.91, 10.475, 20.819], [4.39, 7.843, 19.244], [1.834, 5.833, 18.775], [5.149, 1.552, 17.471], [1.593, 2.516, 24.117], [8.476, 8.142, 20.631], [5.093, 7.764, 24.115], [1.884, 2.599, 20.0], [5.22, 10.044, 18.18], [10.346, 5.101, 23.009], [3.344, 6.468, 24.484], [1.598, 6.512, 22.526], [10.342, 8.912, 24.539], [3.343, 10.349, 23.014], [4.663, 8.17, 17.214], [6.843, 6.471, 24.483], [6.844, 8.913, 24.541], [8.594, 1.27, 22.531], [1.678, 0.7, 20.332], [1.595, 3.983, 22.722], [8.617, 9.346, 18.965], [3.345, 3.662, 24.539], [3.344, 5.101, 23.009], [8.593, 7.767, 24.111], [5.095, 2.517, 24.113], [3.346, 1.22, 24.484], [8.479, 0.813, 19.896], [1.59, 1.263, 22.534], [6.381, 7.971, 20.743], [4.809, 5.17, 18.746], [6.844, 10.355, 23.016], [8.724, 4.795, 19.905], [10.301, 7.931, 21.118], [1.737, 0.398, 18.321], [8.594, 2.517, 24.118], [3.346, 5.446, 20.881], [10.205, 1.895, 17.636], [6.848, 1.222, 24.491], [0.034, 9.809, 16.328], [5.775, 3.292, 16.434], [6.062, 5.195, 17.206], [1.621, 1.98, 17.035], [8.702, 2.836, 17.743], [5.085, 9.154, 15.246], [8.48, 7.875, 17.377], [1.718, 8.648, 19.611], [6.542, 7.178, 17.511], [1.228, 8.995, 17.73], [7.483, 4.329, 18.2], [1.497, 6.5, 12.52], [6.615, 5.445, 15.045], [5.392, 6.67, 13.061], [6.27, 0.941, 15.619], [2.203, 3.843, 17.431], [4.481, 6.269, 16.187], [3.446, 1.457, 16.458], [5.219, 3.73, 13.784], [9.846, 4.515, 18.109], [8.494, 6.735, 19.246], [4.714, 5.748, 14.411], [8.637, 2.851, 15.569], [6.719, 2.739, 14.755], [3.541, 2.84, 13.218], [3.434, 9.468, 13.973], [3.306, 7.353, 14.162]]}, "structure_after_r2SCAN": {"cell_angstrom": [10.5, 10.5, 30.0], "elements": "O O O O O O Si Si O Si Si O Si Si O O O Si O O O O O Si O Si O O O O O O Si O O Si Si Si O Si O O O O Si O O O Si O O Si Si Si O Si O O O Si O Si O O O Si O O O Si O O O Hf O Hf O O Hf O O O O O Hf Hf O O O O O O Hf O Hf O O O O Hf O O O O O O Hf Hf Hf Hf O O Hf O O O Hf Hf O O O Hf O O O Hf Hf Hf O Hf O O O Hf Hf O O Hf O O O O O Hf Sn Ti O Sn O O Sn O O O O O O O O O O O Ti O Sn Sn Sn O", "tags": "010010110101110000001111100001100101110110010101000011100010001111111111211221122212122212112112111122211112121122222122212122222121121112112111111111111111111111111111", "positions_angstrom": [[6.141, 8.973, 7.753], [10.199, 5.306, 11.276], [9.391, 1.949, 9.513], [10.166, 5.298, 6.707], [0.885, 7.575, 10.229], [6.963, 2.756, 8.865], [8.353, 3.217, 9.632], [8.236, 0.554, 13.0], [1.742, 6.793, 5.935], [4.625, 8.71, 10.87], [8.683, 5.002, 7.313], [8.768, 0.288, 11.527], [9.339, 4.31, 12.207], [2.136, 6.426, 13.945], [5.403, 3.307, 6.908], [3.148, 7.397, 8.112], [1.824, 9.548, 8.436], [3.17, 6.574, 6.707], [3.683, 3.306, 8.885], [4.172, 9.455, 9.502], [3.783, 9.344, 12.053], [10.217, 3.215, 13.079], [6.235, 8.706, 11.273], [3.184, 3.931, 10.354], [4.34, 7.129, 10.547], [0.199, 6.823, 6.457], [8.494, 9.266, 7.029], [4.538, 7.1, 5.979], [6.724, 8.22, 5.458], [4.52, 4.594, 11.061], [1.226, 6.606, 15.208], [7.877, 6.436, 7.092], [0.592, 8.653, 9.023], [2.066, 5.118, 10.195], [10.077, 9.801, 9.506], [9.027, 0.411, 9.961], [0.368, 10.608, 14.764], [8.099, 6.316, 14.351], [7.638, 0.006, 9.267], [6.712, 7.372, 12.071], [7.704, 9.417, 16.062], [3.407, 5.007, 6.959], [8.854, 4.558, 8.886], [8.886, 6.77, 15.664], [5.357, 8.448, 6.396], [8.62, 5.039, 13.469], [4.016, 9.436, 6.738], [7.613, 2.036, 13.109], [8.147, 7.855, 6.247], [7.968, 3.675, 6.628], [6.979, 1.038, 6.92], [7.304, 10.127, 7.741], [10.2, 3.085, 14.713], [5.282, 5.836, 10.332], [7.94, 7.428, 13.133], [4.506, 4.257, 7.874], [0.11, 7.644, 7.859], [5.345, 5.358, 8.788], [3.066, 4.978, 13.93], [3.329, 9.028, 8.186], [9.567, 7.525, 5.479], [6.842, 2.643, 7.256], [8.28, 3.615, 11.194], [7.075, 10.054, 13.534], [2.729, 2.865, 11.493], [6.643, 10.072, 15.093], [0.515, 4.155, 15.515], [1.553, 9.91, 13.957], [6.764, 6.181, 10.928], [1.063, 6.15, 10.99], [9.507, 0.285, 13.952], [0.739, 1.753, 15.01], [10.377, 3.983, 24.401], [1.359, 7.105, 20.334], [10.475, 5.55, 20.734], [10.376, 10.673, 22.876], [5.126, 9.555, 22.588], [6.901, 5.45, 20.734], [3.114, 4.308, 19.133], [5.125, 6.833, 22.389], [5.126, 4.303, 22.579], [6.874, 3.984, 24.399], [3.941, 1.111, 13.665], [8.626, 9.558, 22.583], [5.198, 9.815, 20.045], [6.876, 5.422, 22.869], [10.378, 6.789, 24.341], [10.374, 1.54, 24.353], [8.949, 3.009, 19.706], [1.625, 9.553, 22.584], [4.492, 2.819, 18.8], [3.506, 10.645, 20.74], [1.625, 8.081, 23.973], [10.544, 7.649, 17.54], [0.787, 5.659, 16.961], [8.627, 4.308, 22.587], [10.297, 0.509, 20.646], [2.95, 8.905, 16.506], [7.519, 1.745, 18.057], [5.278, 6.563, 20.282], [5.133, 1.582, 22.392], [8.626, 6.836, 22.386], [3.373, 9.229, 24.403], [6.925, 10.772, 20.688], [4.408, 8.112, 19.146], [1.909, 6.086, 18.633], [5.219, 1.787, 17.365], [1.626, 2.834, 23.978], [8.538, 8.393, 20.539], [5.125, 8.082, 23.976], [1.956, 2.836, 19.808], [5.267, 10.283, 18.071], [10.378, 5.42, 22.87], [3.376, 6.787, 24.345], [1.63, 6.83, 22.387], [10.374, 9.23, 24.4], [3.376, 10.667, 22.875], [4.732, 8.379, 17.145], [6.875, 6.79, 24.344], [6.876, 9.231, 24.402], [8.627, 1.588, 22.392], [1.716, 0.951, 20.195], [1.628, 4.301, 22.583], [8.677, 9.6, 18.857], [3.377, 3.981, 24.4], [3.377, 5.419, 22.87], [8.625, 8.086, 23.971], [5.127, 2.836, 23.974], [3.378, 1.539, 24.344], [8.514, 1.069, 19.778], [1.622, 1.581, 22.395], [6.43, 8.248, 20.602], [4.872, 5.448, 18.623], [6.876, 10.674, 22.877], [8.755, 5.029, 19.822], [10.37, 8.218, 20.99], [1.814, 0.63, 18.18], [8.626, 2.835, 23.978], [3.378, 5.727, 20.742], [10.287, 2.142, 17.518], [6.88, 1.541, 24.352], [0.117, 10.001, 16.216], [5.892, 3.505, 16.333], [6.149, 5.405, 17.109], [1.705, 2.225, 16.938], [8.785, 3.084, 17.639], [5.177, 9.299, 15.187], [8.56, 8.1, 17.301], [1.783, 8.902, 19.472], [6.61, 7.403, 17.414], [1.334, 9.215, 17.586], [7.548, 4.566, 18.129], [1.518, 6.535, 12.481], [6.698, 5.661, 14.964], [5.496, 6.869, 13.014], [6.323, 1.115, 15.524], [2.277, 4.094, 17.293], [4.549, 6.466, 16.09], [3.522, 1.744, 16.316], [5.291, 3.882, 13.728], [9.894, 4.745, 18.008], [8.565, 6.98, 19.147], [4.795, 5.921, 14.34], [8.704, 3.012, 15.467], [6.802, 2.893, 14.657], [3.59, 2.957, 13.263], [3.491, 9.599, 13.965], [3.369, 7.479, 14.054]]}, "run_times": ["melt and quench of 2 cells with the learned potential PET-MAD, 64 runs (168 atoms): 2,033 to 5,583 s each on 4 vCPUs (AMD EPYC, Intel Xeon).", "r²SCAN relaxation, 127 runs (168 atoms): 109 to 1,089 s each on 16 vCPUs (AMD EPYC, Intel Xeon).", "HSE06 single point, 3 runs (168 atoms): 490 to 1,494 s each on 16 vCPUs (AMD EPYC, Intel Xeon)."]}